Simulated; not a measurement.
{"formula": "Mg2ZrTiN4", "space_group": "P2/m", "property": "relaxed structure and formation energy", "method": {"name": "r²SCAN", "program": "dft", "known_error": "On compounds other than oxides and halides in our tests, it missed measured formation enthalpies by 0.06 eV per atom and volumes by 1.6% on average. Its competing phases and elements may have used any of our builds. Put on one zero, their energies agreed within 0.13 meV per atom in nine of ten, but about one magnetic run in fifty ended in another state."}, "notes": ["A learned potential took the relaxation's first steps, and DFT finished it. No distortion of lower symmetry was looked for, except any that an order of spins or orbitals brings, so the crystal may be unstable against one.", "The hull is built from a list of measured and predicted phases of these elements, in the same method. Most of those were relaxed by a learned potential and then loosely by DFT, which in a few left the potential's cell as it was.", "In our tests the cohesive energies of 22 transition metals missed by 0.4 eV per atom on average, and a compound carries its elements' errors in proportion.", "A label such as Mg1 counts that element's sites, in the structure's order.", "Our list of phases has no other structure of this formula, so none was compared."], "structure": {"cell": {"a": 5.369, "b": 3.12, "c": 5.392, "beta": 109.52}, "sites": [["Mg", "1a", 0, 0, 0], ["Mg", "1f", 0, 0.5, 0.5], ["Zr", "1e", 0.5, 0.5, 0], ["Ti", "1g", 0.5, 0, 0.5], ["N", "2m", 0.2637, 0, 0.7444], ["N", "2n", 0.2678, 0.5, 0.2653]], "relaxed_in": "r²SCAN", "before_relaxation": {"source": "a calculated one from the Alexandria database", "space_group": "P2/m", "cell": {"a": 5.41, "b": 3.141, "c": 5.426, "beta": 109.5}, "sites": [["Mg", "1a", 0, 0, 0], ["Mg", "1f", 0, 0.5, 0.5], ["Zr", "1e", 0.5, 0.5, 0], ["Ti", "1g", 0.5, 0, 0.5], ["N", "2m", 0.2626, 0, 0.7434], ["N", "2n", 0.2675, 0.5, 0.2659]]}}, "values": {"formation_energy_eV_per_atom": -1.548, "energy_above_hull_meV_per_atom": 39, "cohesive_energy_eV_per_atom": 5.67, "band_gap_eV": 0.91, "gap_is_direct": true, "least_direct_gap_eV": 0.91, "density_g_per_cm3": 4.75, "volume_Å3_per_atom": 10.64, "magnetic_order": "none", "dimensions_of_bonding": 3, "is_polar": false, "nearest_neighbours_Å": {"Ti–N": 2.11, "Zr–N": 2.19, "Mg–N": 2.21}, "neighbours": {"Mg1": "6 N (4 at 2.27 and 2 at 2.28 Å) [MgN₆ octahedron, angles 87 to 93°]", "Mg2": "6 N (2 at 2.21 and 4 at 2.22 Å) [MgN₆ octahedron, angles 86 to 94°]", "Zr": "6 N at 2.19 Å, 6 Mg (2 at 3.10 and 4 at 3.11 Å), 4 Ti at 3.11 Å and 2 Zr at 3.12 Å [ZrN₆ octahedron, angles 86 to 94°]", "Ti": "6 N (2 at 2.11 and 4 at 2.13 Å), 6 Mg (2 at 3.10 and 4 at 3.11 Å), 4 Zr at 3.11 Å and 2 Ti at 3.12 Å [TiN₆ octahedron, angles 86 to 94°]", "N1": "1 Ti at 2.11 Å, 2 Zr at 2.19 Å and 3 Mg (2 at 2.22 and 1 at 2.28 Å)", "N2": "2 Ti at 2.13 Å, 1 Zr at 2.19 Å and 3 Mg (1 at 2.21 and 2 at 2.27 Å)"}, "shortest_distances_of_other_pairs_Å": {"Mg–Mg": 3.11}, "lowest_mixture_of_other_formulas": [{"formula": "MgTiN2", "space_group": "R-3m", "share_of_atoms": 0.5, "formation_energy_eV_per_atom": -1.564, "structure_is_from": "the Materials Project"}, {"formula": "MgZrN2", "space_group": "I4_1/amd", "share_of_atoms": 0.5, "formation_energy_eV_per_atom": -1.609, "structure_is_from": "the Materials Project"}], "energy_above_that_mixture_meV_per_atom": 39}, "notes_on_the_results": {"notes": ["Through its 6 N, Mg1 shares edges with 6 Mg, 4 Zr and 2 Ti, and corners with 6 Ti. Through its 6 N, Mg2 shares edges with 6 Mg, 2 Zr and 4 Ti, and corners with 6 Zr. Through its 6 N, Zr shares edges with 6 Mg, 2 Zr and 4 Ti, and corners with 6 Mg. Through its 6 N, Ti shares edges with 6 Mg, 4 Zr and 2 Ti, and corners with 6 Mg.", "The formation energy is relative to hcp Mg, ω-Zr (lower in r²SCAN than its usual form), ω-Ti (lower in r²SCAN than its usual form) and N₂ molecules.", "No lower state came from starting with parallel or opposed spins.", "The band gap is direct, at Γ.", "At its size, the gap in r²SCAN is typically 20 to 40% too narrow, by our tests, and can be under half the real one."]}, "run_times": {"relaxation_and_ground_state": ["The learned potential PET-MAD, first guess at the structure, which DFT may not use (8 atoms): 14 s on 4 vCPUs (AMD EPYC).", "r²SCAN single point, 5 runs: from 7 s (8 atoms, 128 k-points, light settings) to 17 s (16 atoms, 64 k-points, spin-polarised, light settings) on 4 vCPUs (AMD EPYC), summing to 61 s.", "r²SCAN relaxation (8 atoms, 224 k-points, 6 steps): 7 s on 16 vCPUs (AMD EPYC).", "r²SCAN single point with band energies (8 atoms, 250 k-points, bands at 394 k-points): 13 s on 16 vCPUs (AMD EPYC).", "r²SCAN single point with band energies (8 atoms, 250 k-points, bands at 21 k-points): 9 s on 4 vCPUs (AMD EPYC).", "Together these used 11 vCPU-minutes."]}}